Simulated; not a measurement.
{"formula": "Ba3Pt2Zn2As4", "space_group": "P-3m1", "property": "relaxed structure and formation energy", "method": {"name": "r²SCAN+rVV10", "program": "our DFT code"}, "notes": ["A learned potential took the relaxation's first steps, and DFT finished it. No distortion of lower symmetry was looked for, except any that an order of spins or orbitals brings, so the crystal may be unstable against one.", "The values with spin–orbit coupling rest on a further run, with no atom moved. All the others leave it out. In our tests on six compounds, our DFT code and VASP differed by 0.01 eV per atom on average in the coupling's effect on the formation energy.", "The hull is built from a list of measured and predicted phases of these elements, in the same method. Most of those were relaxed by a learned potential and then loosely by DFT, which in a few left the potential's cell as it was.", "In our tests the cohesive energies of 22 transition metals missed by 0.4 eV per atom on average, and a compound carries its elements' errors in proportion.", "The states at the Fermi level are averaged over about 0.1 eV.", "A label such as Ba1 counts that element's sites, in the structure's order.", "The formation energy is relative to bcc Ba, fcc Pt, hcp Zn and grey As.", "Our list of phases has no other structure of this formula, so none was compared."], "structure": {"cell": {"a": 4.292, "c": 17.128}, "sites": [["Ba", "1a", 0, 0, 0], ["Ba", "2c", 0, 0, 0.28], ["Pt", "2d", "1/3", "2/3", 0.1397], ["Zn", "2d", "1/3", "2/3", 0.555], ["As", "2d", "1/3", "2/3", 0.405], ["As", "2d", "1/3", "2/3", 0.8593]], "relaxed_in": "r²SCAN+rVV10", "before_relaxation": {"source": "a calculated one, made by putting other elements into a structure from the Materials Project or the Crystallography Open Database and relaxing it with the learned potential PET-OMat", "space_group": "P-3m1", "cell": {"a": 4.374, "c": 17.2}, "sites": [["Ba", "1a", 0, 0, 0], ["Ba", "2c", 0, 0, 0.2781], ["Pt", "2d", "1/3", "2/3", 0.14], ["Zn", "2d", "1/3", "2/3", 0.5553], ["As", "2d", "1/3", "2/3", 0.4042], ["As", "2d", "1/3", "2/3", 0.8585]]}}, "values": {"formation_energy_eV_per_atom": -0.972, "energy_above_hull_meV_per_atom": 39, "cohesive_energy_eV_per_atom": 4.11, "band_gap_eV": 0.0, "states_at_fermi_level_per_eV_per_atom": 0.46, "unenhanced_sommerfeld_coefficient_mJ_per_K2_per_mol_of_atoms": 1.08, "density_g_per_cm3": 7.49, "volume_Å3_per_atom": 24.84, "magnetic_order": "none", "formation_energy_with_spin_orbit_eV_per_atom": -0.956, "band_gap_with_spin_orbit_eV": 0.0, "states_at_fermi_level_with_spin_orbit_per_eV_per_atom": 0.4, "dimensions_of_bonding": 3, "is_polar": false, "nearest_neighbours_Å": {"Pt–As": 2.48, "Zn–As": 2.57, "Ba–As": 3.28, "Ba–Pt": 3.44}, "neighbours": {"Ba1": "6 Pt at 3.44 Å and 6 As at 3.46 Å [BaAs₆ octahedron, angles 77 to 103°]", "Ba2": "6 As (3 at 3.28 and 3 at 3.44 Å) and 3 Pt at 3.45 Å [BaAs₆ octahedron, angles 77 to 100°]", "Pt": "3 As at 2.48 Å and 6 Ba (3 at 3.44 and 3 at 3.45 Å) [PtAs₃ trigonal plane]", "Zn": "4 As at 2.57 Å and 3 Zn at 3.11 Å [ZnAs₄ tetrahedron, angles 105 to 113°]", "As1": "4 Zn at 2.57 Å and 3 Ba at 3.28 Å", "As2": "3 Pt at 2.48 Å and 6 Ba (3 at 3.44 and 3 at 3.46 Å)"}, "shortest_distances_of_other_pairs_Å": {"Ba–Zn": 3.76}, "lowest_mixture_of_other_formulas": [{"formula": "BaPtAs", "space_group": "P2_13", "share_of_atoms": 0.545, "formation_energy_eV_per_atom": -1.148, "structure_is_from": "the Materials Project"}, {"formula": "BaZn2As2", "space_group": "Pnma", "share_of_atoms": 0.455, "formation_energy_eV_per_atom": -0.846, "structure_is_from": "the Materials Project"}], "energy_above_that_mixture_meV_per_atom": 39}, "notes_on_the_results": {"notes": ["Through its 6 As, Ba1 shares faces with 2 Ba, edges with 6 Ba and 6 Pt, and corners with 12 Ba (Ba–As–Ba 138°) and 6 Pt. Through its 6 As, Ba2 shares a face with 1 Ba, edges with 6 Ba, 3 Pt and 3 Zn, and corners with 6 Ba (Ba–As–Ba 138°), 3 Pt and 6 Zn. Through its 3 As, Pt shares edges with 6 Ba, and corners with 6 Ba and 6 Pt (Pt–As–Pt 120°). Through its 4 As, Zn shares edges with 3 Ba and 3 Zn, and corners with 6 Ba and 6 Zn (Zn–As–Zn 113°).", "No lower state came from starting with parallel or opposed spins."], "on_the_method": {"known_error": "On compounds with a large volume per atom in our tests, it missed measured formation enthalpies by 0.06 eV per atom and volumes by 1.7% on average. Its competing phases and elements may have used any of our builds. Put on one zero, their energies agreed within 0.13 meV per atom in nine of ten, but about one magnetic run in fifty ended in another state."}}, "run_times": {"relaxation_and_ground_state": ["Our DFT code, r²SCAN+rVV10 single point, 3 runs (11 atoms): from 6 s (128 k-points, light settings) to 22 s (36 k-points, spin-polarised) on 4 vCPUs, summing to 40 s.", "Our DFT code, r²SCAN+rVV10 single point, 8 runs: from 5 s (11 atoms, 144 k-points, spin-polarised, light settings) to 48 s (22 atoms, 72 k-points, spin-polarised, light settings) on 16 vCPUs, summing to 2.6 min.", "Our DFT code, r²SCAN+rVV10 relaxation (11 atoms, 225 k-points, 5 steps): 20 s on 16 vCPUs (Intel Xeon).", "Our DFT code, r²SCAN+rVV10 single point with band energies (11 atoms, 225 k-points, bands at 111 k-points): 22 s on 16 vCPUs (Intel Xeon).", "Our DFT code, r²SCAN+rVV10 single point with density of states (11 atoms, 98 k-points, 784-point k-mesh for the density of states): 14 s on 16 vCPUs (Intel Xeon).", "Our DFT code, r²SCAN+rVV10+SOC single point with density of states (11 atoms, 98 k-points, 784-point k-mesh for the density of states): 31 s on 16 vCPUs (Intel Xeon).", "Together these used 68 vCPU-minutes."]}}